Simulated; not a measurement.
{"formula": "BaC2", "space_group": "I4/mmm", "property": "dielectric response", "method": {"name": "r²SCAN perturbation theory, at 0 K", "program": "dft", "known_error": "In our tests against measurements, in r²SCAN, electronic permittivities of main-group and closed-shell compounds were typically 4% too high (65 crystals), and static ones under 20 were 4% off (85, mostly measured at room temperature)."}, "notes": ["The indices and the reflectance, at normal incidence, hold well below the gap and above the vibrations, and the polarisability is by Clausius and Mossotti's relation. A single permittivity is a mean over directions, and the single index and the reflectance follow from the mean electronic permittivity. The principal indices are listed lowest first, and the birefringence is their spread.", "Tensors have x along a and y in the plane of a and b, and a Born tensor is that of the atom at its site's listed position, with a row for each direction of the field.", "The listed frequencies are harmonic, at Γ and transverse, with each degenerate set given once. Stability away from Γ wasn't calculated.", "The remaining notes are on the crystal's structure and ground state.", "A real form can lie above another if it is made at high pressure or temperature. DFT can also misrank two forms, as r²SCAN puts rutile above anatase, and hcp Co above bcc.", "The gap in r²SCAN is typically 20 to 30% too narrow, by our tests."], "structure": {"cell": {"a": 4.378, "c": 7.243}, "sites": [["Ba", "2a", 0, 0, 0], ["C", "4e", 0, 0, 0.4134]], "relaxed_in": "r²SCAN", "starting_structure": "a calculated one from the Materials Project"}, "values": {"static_permittivity": 10.7, "electronic_permittivity": 3.3, "ionic_permittivity": 7.37, "refractive_index": 1.82, "principal_refractive_indices": [1.771, 1.771, 1.906], "birefringence": 0.135, "reflectance_below_the_gap": 0.084, "electronic_polarisability_Å3_per_formula_unit": 7.19, "static_permittivity_tensor": [[11.2, 0, 0], [0, 11.2, 0], [0, 0, 9.59]], "electronic_permittivity_tensor": [[3.14, 0, 0], [0, 3.14, 0], [0, 0, 3.63]], "born_charges_e": [{"site": "Ba", "mean": 2.47, "tensor": [[2.49, 0, 0], [0, 2.49, 0], [0, 0, 2.44]]}, {"site": "C", "mean": -1.24, "tensor": [[-1.25, 0, 0], [0, -1.25, 0], [0, 0, -1.22]]}], "infrared_active_frequencies_cm-1": [163, 186], "permittivity_that_each_adds": [5.38, 1.98], "other_optical_frequencies_cm-1": [179, 1892], "highest_polar_longitudinal_frequency_cm-1": 309}, "measured": ["The measured highest zone-centre phonon that isn't an LO mode is 1832 cm⁻¹ (quoted by Zaleski-Ejgierd et al., arXiv:cond-mat/0701633, 2007).", "A measured frequency includes anharmonicity, which a harmonic one leaves out, and a mode that the measurement doesn't see can lie higher.", "Measured: highest zone-centre phonon 1831 cm⁻¹ (powder, Raman).", "Measured: highest zone-centre phonon 1833 cm⁻¹ (Raman).", "Measured: highest zone-centre phonon 1832 cm⁻¹ (powder)."], "ground_state": {"method": "r²SCAN", "program": "dft", "energy_above_hull_meV_per_atom": 51, "magnetic_order": "none"}, "notes_on_the_results": {"notes": ["Of the 7.37 that the ions add to the mean permittivity, 5.38 comes from the vibration at 163 cm⁻¹ (kinetic energy 85% C and 15% Ba) and 1.98 from that at 186 cm⁻¹ (85% C and 15% Ba). The polar vibrations' mean frequency, weighted by what each adds and taken over inverse squares, is 169 cm⁻¹.", "The lowest optical vibration's kinetic energy is 85% C and 15% Ba, and the highest one's 100% C.", "The structure's symmetry forbids piezoelectricity.", "The remaining notes are on the crystal's structure and ground state.", "Another structure of this formula, one from the Materials Project in space group C2/c, lies 6 meV per atom below the crystal."]}, "run_times": {"this_property": ["r²SCAN DFPT Γ-point phonons, permittivity and Born charges with their ground state (3 atoms, 200 k-points, further k-points of its own for the field's response): 14 s on 4 vCPUs (AMD EPYC)."]}}